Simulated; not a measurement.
{"formula": "TaNb", "space_group": "Cmmm", "property": "plasma frequency and Fermi velocity", "method": {"name": "r²SCAN", "program": "The DFT code and BoltzTraP2 26.3.1", "known_error": "In our tests on 28 metals, its plasma frequencies missed the measured ones by 13% in the median and were mostly too high, most of all in the magnets Fe and FeSn, at 1.7 and 2.6 times the measured."}, "notes": ["BoltzTraP2 interpolated the bands from 884 irreducible k-points. The sums over the Fermi surface are at 300 K, without spin–orbit coupling. The plasma frequency is Drude's, unscreened. All electrons are taken to have one mean free path λ, which isn't calculated. Correlations that make electrons heavier are left out."], "values": {"plasma_frequency_eV": 8.61, "rms_fermi_velocity_1e5_m_per_s": 6.18, "resistivity_times_mean_free_path_1e-16_ohm_m2": 4.36, "lowest_plasma_frequency_eV": 8.52, "highest_plasma_frequency_eV": 8.76, "resistivity_times_mean_free_path_along_best_axis_1e-16_ohm_m2": 4.16, "resistivity_times_mean_free_path_along_worst_axis_1e-16_ohm_m2": 4.49}, "structure": {"cell": {"a": 3.302, "b": 4.68, "c": 4.67}, "sites": [["Ta", "2a", 0, 0, 0], ["Nb", "2c", 0.5, 0, 0.5]], "relaxed_in": "r²SCAN", "starting_structure": "a calculated one from the Materials Project"}, "ground_state": {"method": "r²SCAN", "program": "dft", "energy_above_hull_meV_per_atom": 9, "magnetic_order": "none"}, "notes_on_the_results": {"notes": ["The plasma frequency is 8.76 eV along a, 8.53 along b and 8.52 along c, with a root mean square of 8.61. On their own k-mesh, these sums have 1.34 states per eV and atom at the Fermi level.", "The resistivity times λ is 4.16 × 10⁻¹⁶ Ω m² along a, 4.44 along c and 4.49 along b, with a harmonic mean of 4.36."]}, "run_times": {"this_property": ["r²SCAN single point with band energies, 3 runs (2 atoms, 1,152 k-points): from 8 s (bands at 884 k-points) to 14 s (bands at 333 k-points) on 4 vCPUs, summing to 31 s.", "BoltzTraP2, band interpolation and Boltzmann transport, 2 runs (2 atoms, 4 bands): 11 s (333 irreducible k-points) and 17 s (884 irreducible k-points) on 4 vCPUs (AMD EPYC).", "Together these used 3.9 vCPU-minutes."]}}